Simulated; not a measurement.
{"series": "HfO2 with n Ca on cation sites and n anion vacancies, in a cell of 32 formula units, stress-free", "what_changes": "the number n", "about": "These values are gathered from the members' own records, and the series may have further members that aren't given here. A pair of members is compared in the methods that have both. The methods disagree on it if two put it in opposite orders, each by more than any stated margin, and it's otherwise too close to tell if one is within that margin. Signs are counted likewise. A percentage is null where the mean size is within the margin. Agreement between methods doesn't show that they're right.", "quantities": [{"quantity": "the monoclinic (P2₁/c) phase's energy over the polar phase's, in meV per formula unit"}, {"quantity": "the tetragonal (P4₂/nmc) phase's energy over the polar phase's, in meV per formula unit"}, {"quantity": "the polar phase's gap, in eV", "methods_and_checks": ["DFT, from structures that the learned potential PET-MAD proposed. Each semilocal functional has its own relaxations, and any other method is a single point on those of r²SCAN+rVV10. The gap counts a defect's level. The nearest checks against measurements follow. The HSE06 gap, against a film of Hf0.5Zr0.5O2: 6% too high on 1 value (mark 10%). This met our marks."]}, {"quantity": "the barrier to uniform reversal by the tetragonal structure, in meV per formula unit"}, {"quantity": "the barrier to uniform reversal across the cation planes, in meV per formula unit"}, {"quantity": "the barrier on the lowest free path found, in meV per formula unit"}, {"quantity": "the polarisation that reverses by the tetragonal structure, in μC/cm²", "methods_and_checks": ["DFT, from structures that the learned potential PET-MAD proposed. Each semilocal functional has its own relaxations, and any other method is a single point on those of r²SCAN+rVV10. The nearest checks against measurements follow, for r²SCAN+rVV10. The polarisation by the tetragonal route, against spontaneous ones inferred from Y-doped HfO2 films: 12% off on 3 values (mark 20%). This met our marks. That polarisation, against √3 times the remanent one of (111) HfO2 films with Ce, Y or Zr: 2.1 times as large on 5 values (mark 20%); the changes are 46% off; 2 of 2 go the right way. This missed our marks. A remanent value counts only the part of a film that is polar and switches."]}, {"quantity": "the polarisation that reverses across the cation planes, in μC/cm²", "methods_and_checks": ["DFT, from structures that the learned potential PET-MAD proposed. Each semilocal functional has its own relaxations, and any other method is a single point on those of r²SCAN+rVV10. The nearest checks against measurements follow, for r²SCAN+rVV10. The polarisation by the tetragonal route, against spontaneous ones inferred from Y-doped HfO2 films: 12% off on 3 values (mark 20%). This met our marks. That polarisation, against √3 times the remanent one of (111) HfO2 films with Ce, Y or Zr: 2.1 times as large on 5 values (mark 20%); the changes are 46% off; 2 of 2 go the right way. This missed our marks. A remanent value counts only the part of a film that is polar and switches."], "agreement": {"margin": 0.3, "all methods": {"on_each_pair's_order": {"agree": 3, "disagree": 0}}}}]}